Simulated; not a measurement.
{"formula": "CdZnGe2P4", "space_group": "I-4", "property": "point defect", "of": {"defect": "P vacancy"}, "method": {"name": "DD-RSH-CAM supercell at one k-point, with the atoms held where r²SCAN left them after a search in PBEsol, and corrected for its size", "program": "VASP 6.6.1, with our DFT code for the band gap and the permittivities, and pydefect 0.10.1 for the correction", "known_error": "Seven anion vacancies' levels were 0.2 eV from measured ones on average."}, "notes": ["Charges from +3 to −3 were calculated, in a supercell of 48 atoms whose images lie 10.4 Å apart. There, at one mean-value k-point, away from Γ, VASP relaxed 20 defect structures with PBEsol, and then, with r²SCAN, the best at each charge that the defect held. A relaxation stops, often at its first step in the second functional, once it is predicted to gain under 4 meV more in the first or 8 meV in the second, and that gain is counted. One that runs out of steps may have up to 50 meV left. The size correction (after Kumagai and Oba) uses a static permittivity of 12.8 to 12.9 by axis.", "The remaining notes are on the crystal's structure and ground state.", "The gap in r²SCAN is typically 20 to 30% too narrow, by our tests."], "values": {"host_band_gap_eV": 1.92, "stable_charges": [1, 0, -1], "transition_levels": [{"charges": "+1/0", "above_valence_band_eV": 0.52, "below_conduction_band_eV": 1.4}, {"charges": "0/-1", "above_valence_band_eV": 0.78, "below_conduction_band_eV": 1.14}]}, "structure": {"cell": {"a": 5.594, "c": 10.817}, "sites": [["Cd", "2a", 0, 0, 0], ["Zn", "2c", 0, 0.5, 0.25], ["Ge", "2b", 0, 0, 0.5], ["Ge", "2d", 0, 0.5, 0.75], ["P", "8g", 0.2311, 0.2379, 0.6302]], "relaxed_in": "r²SCAN", "starting_structure": "a calculated one from the Open Quantum Materials Database"}, "ground_state": {"method": "r²SCAN", "program": "our DFT code", "energy_above_hull_meV_per_atom": 12, "magnetic_order": "none"}, "notes_on_the_results": {"notes": ["VASP then ran DD-RSH-CAM on seven of the defect's structures and on the perfect cell, with the atoms held. Those are the states that were stable in r²SCAN or might become so, and the hybrid hasn't tested any other charge. The valence-band top is the perfect cell's highest level, moved by r²SCAN's step from its k-point to the true top, and the gap of 1.9 eV is DD-RSH-CAM's by our DFT code. DD-RSH-CAM's share of exact exchange falls from 100% at short range to 9% at long range, which is the inverse of the crystal's electronic permittivity, and is half way between at 0.4 Å.", "As the Fermi level rises through the gap, the defect's charge goes from +1 to 0, then −1. (+1/0) lies 0.52 eV above the valence-band top and 1.40 eV below the conduction-band bottom. (0/−1) lies 0.78 eV above the valence-band top and 1.14 eV below the conduction-band bottom.", "Counting from the valence-band top, the study from r²SCAN's energies, in HSE06's gap of 1.8 eV, has (+1/0) at 0.47 eV; (0/−1) at 0.75 eV. That puts (+1/0) 1.38 eV and (0/−1) 1.10 eV below HSE06's conduction-band bottom.", "At a charge of +1, its 2 nearest Ge (at first 2.34 Å away) move by up to 0.2 Å outwards and 0.3 Å inwards, its nearest Zn (at first 2.39 Å away) moves about 0.45 Å outwards, and its nearest Cd (at first 2.53 Å away) moves about 0.5 Å inwards. At a charge of 0, with one unpaired electron and 54% of the atoms' spin on two Ge and one P, its 2 nearest Ge (at first 2.34 Å away) move about 0.2 Å inwards, its nearest Zn (at first 2.39 Å away) moves about 0.45 Å outwards, and its nearest Cd (at first 2.53 Å away) moves about 0.55 Å inwards. At a charge of −1, its 2 nearest Ge (at first 2.34 Å away) move about 0.25 Å inwards, its nearest Zn (at first 2.39 Å away) moves about 0.45 Å outwards, and its nearest Cd (at first 2.53 Å away) moves about 0.8 Å inwards."]}, "run_times": {"this_property": ["Our DFT code, r²SCAN DFPT permittivity and Born charges with their ground state (8 atoms, 128 k-points, 9×9×9 k-mesh for the density and further k-points of its own for the field's response): 1.7 min on 16 vCPUs (AMD EPYC).", "Our DFT code, RPA@r²SCAN dielectric matrix at one q-point with its ground state (8 atoms, 4 k-points, 706 empty bands, 150 eV screening cutoff): 8 s on 16 vCPUs (AMD EPYC).", "Our DFT code, DD-RSH-CAM single point (8 atoms, 5×5×5 k-mesh): 61 s on 16 vCPUs (AMD EPYC).", "Our DFT code, DD-RSH-CAM's screened stand-in single point with band energies (8 atoms, 5×5×5 k-mesh, bands at 2 k-points): 90 s on 16 vCPUs (AMD EPYC).", "Our DFT code, r²SCAN single point (8 atoms, 4×4×4 k-mesh): 5 s on 4 vCPUs (Intel Xeon 6975P-C).", "Our DFT code, HSE06 single point with band energies (8 atoms, 5×5×5 k-mesh, bands at 2 k-points): 71 s on 16 vCPUs (AMD EPYC).", "Our DFT code, r²SCAN single point with band energies (8 atoms, 128 k-points, bands at 4 k-points): 6 s on 4 vCPUs (AMD EPYC).", "Our DFT code, r²SCAN DFPT Γ-point phonons, permittivity and Born charges with their ground state (8 atoms, 128 k-points, 9×9×9 k-mesh for the density and further k-points of its own for the field's response): 1.7 min on 16 vCPUs (AMD EPYC).", "pydefect, finite-size charge corrections, 30 runs: 2 to 3 s each on 4 vCPUs, summing to 71 s.", "Its runs, timed or not, include those on the perfect crystal, and the semilocal search for the defect's structures."]}}